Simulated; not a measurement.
{"material": "amorphous Zr₆₅Ni₁₉Ir₉W₇", "family": "amorphous metals", "design": {"base": "Zr", "second": "W", "second_percent": 7, "third": "Ir", "third_percent": 9, "fourth": "Ni", "fourth_percent": 19}, "nominal_atomic_percent": {"Ir": 9.0, "Ni": 19.0, "W": 7.0, "Zr": 65.0}, "method": "One cell of this glass, which learned potentials quenched from the melt and DFT then relaxed. One cell's values scatter about the glass's. So fast a quench leaves more disorder than a real glass has, and the composition may really crystallise or unmix. VASP then calculated the cells in r²SCAN at one k-point, without spin. A cell counts as relaxed if no force is over 0.15 eV/Å. For the moduli, our DFT code relaxed the atoms of this cell further, to a tolerance of 0.01 eV/Å, in r²SCAN at one k-point, at VASP's volume and with spin treated as in VASP. Atoms moved by up to 0.17 Å, so the moduli are of a slightly different structure from the other values'. Our DFT code then relaxed the atoms again under each of six strains, at ±1%. A cell gives no moduli if an atom then moves by over 0.15 Å. One k-point is coarse for a metal, so a finer mesh could move the moduli either way. The moduli are Voigt's averages, an upper bound. Neighbours are counted within the mean of their solid-angle shells, and their means are over the atoms. The mean bond length averages each kind of bond's median. The formation energy is from the elements' crystals and molecules, whose runs had their own cutoff and k-meshes, with no correction.", "check_against_measurements": {"summary": "Against measurements on amorphous metals, this method's mean error, and its root-mean-square error in a change, were: density 3% high and 9% (31 cases); Young's modulus 9% low and 17% (58 cases, and 2 with no value). Over amorphous materials of all sorts, they were 1% high and 2% for 50 bond lengths, and 1% high and 13% for 53 coordination numbers. No formation energy or thermal conductivity was compared. Magnetisations were compared almost only for alloys rich in Fe, Co and Ni. The spins start parallel, so a dilute alloy can keep a moment here and really be no ferromagnet, as Co₄₅Y₅₅ did, with 0.12 T. Moduli for which DFT relaxed the atoms under strain, as here, weren't compared with measurements. In those that were, a learned potential proposed how the atoms shift, which relaxes them less fully, and so gives stiffer values. So this record's method is probably further below measured moduli, on average, than that comparison shows.", "properties": {"density": {"bar": "missed, with an error in a change of 9%, against a bar of 5.5% and 80% for predicting no change", "least_change_taken_as_resolved": "10%"}, "Young's modulus": {"bar": "unchecked", "least_change_taken_as_resolved": "22%"}}}, "atoms_in_the_cell": {"Ir": 8, "Ni": 19, "W": 7, "Zr": 64}, "density_g_per_cm3": 8.582, "youngs_modulus_gpa": 57.961, "mean_coordination": 12.469, "mean_bond_length_angstrom": 3.023, "formation_energy_ev_per_atom": -0.208, "bulk_modulus_gpa": 123.544, "shear_modulus_gpa": 20.383, "failures": [], "structure_from_the_learned_potential": {"cubic_cell_side_angstrom": 12.382, "positions_angstrom": {"Ir": [[1.305, 8.486, 4.979], [3.902, 3.615, 10.892], [11.564, 1.486, 4.219], [7.218, 10.143, 10.331], [3.033, 1.375, 0.352], [9.025, 6.752, 3.151], [10.516, 0.239, 12.142], [5.213, 11.99, 11.74]], "Ni": [[8.21, 2.723, 2.036], [4.5, 0.141, 4.734], [5.958, 3.617, 2.685], [6.919, 5.763, 8.95], [5.543, 7.025, 1.11], [4.553, 8.271, 5.064], [12.27, 10.73, 12.003], [0.584, 5.338, 3.906], [6.758, 3.806, 10.784], [2.144, 11.342, 9.071], [4.661, 8.996, 2.502], [5.009, 10.289, 6.601], [3.274, 12.038, 6.936], [1.458, 1.1, 7.771], [8.544, 10.99, 2.962], [10.703, 7.262, 10.183], [8.049, 4.476, 3.834], [6.738, 8.268, 6.159], [6.35, 10.89, 1.825]], "W": [[2.211, 5.749, 11.184], [10.64, 5.685, 5.171], [1.402, 3.144, 11.82], [10.368, 10.533, 7.047], [8.544, 0.859, 7.485], [3.066, 7.515, 0.529], [12.085, 5.127, 10.913]], "Zr": [[6.207, 10.19, 4.308], [11.699, 7.619, 3.294], [7.957, 11.746, 0.152], [0.462, 0.676, 10.484], [5.683, 2.113, 0.274], [5.275, 9.369, 12.21], [10.87, 5.105, 7.798], [11.585, 8.087, 6.53], [1.473, 5.968, 6.186], [5.322, 3.518, 8.539], [1.622, 0.604, 4.734], [0.932, 10.815, 6.874], [7.998, 5.911, 6.318], [2.942, 8.439, 10.286], [9.783, 9.422, 11.285], [2.927, 7.151, 3.275], [6.776, 0.781, 9.793], [3.847, 4.57, 1.225], [0.816, 5.594, 1.284], [8.634, 2.328, 11.796], [2.459, 11.036, 11.681], [1.454, 9.63, 1.942], [6.205, 3.315, 5.308], [0.686, 6.925, 8.998], [7.598, 7.492, 11.169], [0.26, 8.088, 11.953], [0.238, 3.334, 5.757], [12.219, 9.929, 9.436], [0.763, 0.262, 1.451], [4.964, 5.97, 6.384], [1.455, 3.64, 8.885], [3.319, 2.508, 6.507], [9.731, 11.995, 9.636], [8.22, 3.339, 8.408], [3.467, 1.24, 9.816], [1.105, 2.97, 2.545], [10.502, 4.204, 2.969], [11.718, 10.811, 4.357], [4.691, 10.867, 9.181], [7.754, 8.597, 1.766], [5.83, 8.074, 8.605], [9.969, 0.865, 2.274], [8.951, 12.165, 5.137], [10.164, 6.605, 0.623], [7.51, 10.607, 7.599], [5.146, 5.968, 11.135], [10.667, 10.135, 1.597], [11.374, 0.786, 7.035], [11.229, 3.116, 0.348], [10.98, 2.672, 9.596], [5.8, 0.628, 6.851], [7.46, 5.047, 1.038], [3.478, 5.913, 8.655], [3.353, 4.49, 4.256], [9.074, 8.856, 4.925], [3.96, 11.65, 1.915], [3.073, 10.37, 4.578], [9.13, 8.201, 8.409], [9.456, 2.972, 5.573], [6.752, 0.836, 3.164], [9.176, 5.142, 10.445], [3.941, 1.998, 3.096], [2.985, 8.624, 7.245], [6.123, 6.474, 3.586]]}}, "structure_relaxed_by_dft": {"cubic_cell_side_angstrom": 12.368, "positions_angstrom": {"Ir": [[1.309, 8.463, 5.036], [3.943, 3.604, 10.861], [11.557, 1.466, 4.211], [7.232, 10.314, 10.242], [3.031, 1.357, 0.318], [8.994, 6.77, 3.071], [10.534, 0.288, 12.114], [5.168, 12.003, 11.674]], "Ni": [[8.187, 2.724, 2.167], [4.52, 0.198, 4.686], [5.886, 3.724, 2.663], [6.955, 5.733, 8.898], [5.51, 7.036, 1.142], [4.577, 8.256, 5.083], [12.162, 10.712, 11.93], [0.509, 5.393, 3.967], [6.786, 3.78, 10.789], [2.14, 11.384, 9.032], [4.566, 9.054, 2.476], [4.975, 10.247, 6.586], [3.287, 12.031, 6.912], [1.464, 1.113, 7.741], [8.461, 10.9, 2.965], [10.764, 7.236, 10.059], [8.002, 4.545, 3.868], [6.739, 8.276, 6.104], [6.307, 10.89, 1.759]], "W": [[2.213, 5.661, 11.223], [10.565, 5.692, 5.331], [1.392, 3.141, 11.86], [10.325, 10.573, 7.112], [8.527, 0.887, 7.441], [3.09, 7.483, 0.599], [12.014, 5.12, 10.905]], "Zr": [[6.168, 10.169, 4.284], [11.631, 7.617, 3.424], [7.993, 11.668, 0.134], [0.524, 0.677, 10.415], [5.688, 2.129, 0.278], [5.266, 9.379, 12.165], [10.919, 5.095, 7.914], [11.611, 8.058, 6.616], [1.455, 5.876, 6.275], [5.406, 3.516, 8.533], [1.604, 0.669, 4.685], [0.908, 10.823, 6.865], [7.902, 5.944, 6.308], [3.097, 8.329, 10.308], [9.909, 9.318, 11.261], [2.937, 7.165, 3.342], [6.812, 0.798, 9.786], [3.797, 4.564, 1.23], [0.794, 5.613, 1.366], [8.642, 2.293, 11.856], [2.417, 10.927, 11.663], [1.408, 9.548, 1.979], [6.152, 3.252, 5.238], [0.789, 6.886, 9.022], [7.593, 7.748, 11.024], [0.34, 8.025, 11.936], [0.158, 3.384, 5.726], [12.319, 9.868, 9.418], [0.771, 0.187, 1.433], [4.916, 5.826, 6.295], [1.423, 3.589, 8.903], [3.306, 2.569, 6.481], [9.722, 11.911, 9.635], [8.271, 3.399, 8.315], [3.503, 1.236, 9.857], [1.044, 2.949, 2.523], [10.447, 4.266, 3.028], [11.834, 10.747, 4.327], [4.654, 10.851, 9.172], [7.714, 8.613, 1.722], [5.818, 7.973, 8.49], [9.997, 0.875, 2.245], [9.09, 12.08, 5.092], [10.164, 6.657, 0.637], [7.492, 10.627, 7.524], [5.244, 5.931, 11.186], [10.638, 10.064, 1.645], [11.349, 0.855, 7.087], [11.156, 3.21, 0.368], [10.927, 2.646, 9.66], [5.741, 0.624, 6.865], [7.495, 5.041, 1.033], [3.564, 5.846, 8.674], [3.254, 4.47, 4.218], [9.071, 8.82, 4.918], [3.929, 11.646, 1.868], [3.056, 10.41, 4.583], [9.113, 8.184, 8.32], [9.38, 2.897, 5.48], [6.787, 0.796, 3.124], [9.035, 5.216, 10.484], [3.955, 1.996, 3.002], [2.968, 8.563, 7.22], [6.085, 6.451, 3.552]]}}, "run_times": ["tight r²SCAN relaxation in our DFT code, 6 runs (98 to 102 atoms): 133 to 195 s each on 16 vCPUs (AMD EPYC, Intel Xeon).", "r²SCAN relaxations in our DFT code at a strain of each sign, 29 runs (98 to 102 atoms): 116 to 293 s each on 16 vCPUs (AMD EPYC, Intel Xeon)."]}